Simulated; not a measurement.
{"formula": "SiS2", "space_group": "P-3m1", "property": "electric field gradients and quadrupole couplings", "method": {"name": "r²SCAN+rVV10", "program": "dft", "known_error": "In our tests on 74 crystals, 83 quadrupole couplings of various elements lay typically 10% from the measured ones, and within 25% four times in five, though small ones can be far off."}, "notes": ["The gradients are for atoms at rest. Vzz is the tensor's principal value of largest size. A coupling is the size of eQVzz/h, for the isotope's tabulated quadrupole moment Q (Stone, IAEA, INDC(NDS)-0833, 2021).", "The remaining notes are on the crystal's structure and ground state.", "The gap in r²SCAN+rVV10 is typically 20 to 30% too narrow, by our tests."], "caution": "The crystal's structure or ground state is in some doubt; see the notes after the results.", "values": {"sites": {"Si": {"Vzz_1e21_V_per_m2": -0.095, "asymmetry": 0.0}, "S": {"Vzz_1e21_V_per_m2": -6.22, "asymmetry": 0.0, "Vzz_axis": "along c", "isotope": "33S", "quadrupole_coupling_size_MHz": 10.4, "highest_NQR_line_MHz": 5.22}}}, "structure": {"cell": {"a": 3.281, "c": 5.894}, "sites": [["Si", "1a", 0, 0, 0], ["S", "2d", "1/3", "2/3", 0.2229]], "relaxed_in": "r²SCAN+rVV10", "starting_structure": "a calculated one from the Open Quantum Materials Database"}, "ground_state": {"method": "r²SCAN+rVV10", "program": "dft", "energy_above_hull_meV_per_atom": 98, "magnetic_order": "none"}, "notes_on_the_results": {"notes": ["By Löwdin's projections, S's p orbital along the axis of Vzz holds 1.65 electrons, and the two across it 1.42 each on average. These counts move charge from anions to cations, so they compare only between sites with like neighbours, and to about 0.03 electron. In our tests such counts followed large changes of a gradient, but not always those of about 10%.", "The remaining notes are on the crystal's structure and ground state.", "The crystal lies 98 meV per atom above another structure of this formula, one from the Materials Project in space group P2_1/c."]}, "run_times": {"this_property": ["r²SCAN+rVV10 single point with electric field gradients (3 atoms, 847 k-points): 4 s on 4 vCPUs (AMD EPYC).", "r²SCAN+rVV10 single point (3 atoms, 847 k-points): 4 s on 4 vCPUs (AMD EPYC).", "Together these used 32 vCPU-seconds."]}}